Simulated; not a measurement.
{"formula": "Ba2Mg3AlSn4", "space_group": "P-4m2", "property": "Mössbauer parameters", "of": {"nucleus": "119Sn"}, "method": {"name": "r²SCAN", "program": "dft", "known_error": "In our tests its isomer shifts missed 27 measured ones by 0.12 mm/s on average, and its splittings were typically a quarter off, and too large for tin(II)."}, "notes": ["The parameters are for atoms at rest. Velocities are for the γ ray of 23.87 keV. The splitting has the sign of eQVzz, for the excited level's tabulated quadrupole moment Q of −132 mb (Stone, IAEA, INDC(NDS)-0833, 2021). A site's number counts its element's sites in the structure's order.", "The isomer shift is against CaSnO₃ or SnO₂, from the density at the nucleus by a straight line that is fitted to the measured shifts of 27 sites. How well it ranks similar crystals hasn't been tested.", "Spin–orbit coupling is left out, which can move the gradients at and beside Sn. In our tests it moved some heavy elements' by next to nothing, and Bi's in Bi₂Se₃ by over half."], "values": {"sites": {"Sn1": {"isomer_shift_mm_per_s": 2.23, "quadrupole_splitting_mm_per_s": 1.78, "Vzz_1e21_V_per_m2": -21.5, "asymmetry": 0, "Vzz_axis": "along c"}, "Sn2": {"isomer_shift_mm_per_s": 2.23, "quadrupole_splitting_mm_per_s": 1.85, "Vzz_1e21_V_per_m2": -22.3, "asymmetry": 0, "Vzz_axis": "along c"}, "Sn3": {"isomer_shift_mm_per_s": 1.81, "quadrupole_splitting_mm_per_s": -1.11, "Vzz_1e21_V_per_m2": 12.5, "asymmetry": 0.7, "Vzz_axis": "at right angles to c"}}, "mean_isomer_shift_mm_per_s": 2.02}, "structure": {"cell": {"a": 4.942, "c": 11.765}, "sites": [["Ba", "2g", 0, 0.5, 0.253], ["Mg", "1a", 0, 0, 0], ["Mg", "2g", 0, 0.5, 0.6297], ["Al", "1b", 0.5, 0.5, 0], ["Sn", "1c", 0.5, 0.5, 0.5], ["Sn", "1d", 0, 0, 0.5], ["Sn", "2g", 0, 0.5, 0.8709]], "relaxed_in": "r²SCAN", "starting_structure": "a calculated one from the Alexandria database"}, "ground_state": {"method": "r²SCAN", "program": "dft", "energy_above_hull_meV_per_atom": 37, "magnetic_order": "none"}, "notes_on_the_results": {"notes": ["By Löwdin's projections, Sn1's valence shell holds 1.62 s and 3.32 p electrons, of which the p orbital along the axis of Vzz holds 1.33 electrons, and the two across it 0.99 each on average; Sn2's valence shell holds 1.63 s and 3.32 p electrons, of which the p orbital along the axis of Vzz holds 1.34 electrons, and the two across it 0.99 each on average; Sn3's valence shell holds 1.43 s and 3.55 p electrons, of which the p orbital along the axis of Vzz holds 0.97 electrons, and the two across it 1.29 each on average. These counts move charge from anions to cations, so they compare only between sites with like neighbours, and to about 0.03 electron. In our tests such counts followed large changes of a gradient, but not always those of about 10%. In a few test crystals an s electron was worth about +3.6 mm/s of shift, and a p electron −0.4."]}, "run_times": {"this_property": ["r²SCAN single point with electric field gradients, 2 runs (10 atoms): 14 s (648 k-points) and 23 s (1,440 k-points) on 16 vCPUs (AMD EPYC).", "r²SCAN single point (10 atoms, 294 k-points): 29 s on 4 vCPUs (AMD EPYC).", "Together these used 12 vCPU-minutes."]}}